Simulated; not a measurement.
{"formula": "Ga2TeS2", "space_group": "I4_1md", "property": "point defect", "of": {"defect": "Te vacancy"}, "method": {"name": "HSE06 supercell at one k-point, with the atoms held where r²SCAN+rVV10 left them after a search in PBEsol, and corrected for its size", "program": "VASP 6.6.1, with our DFT code for the band gap and the permittivities, and pydefect 0.10.1 for the correction", "known_error": "Seven anion vacancies' levels were 0.5 eV from measured ones on average."}, "notes": ["Charges from +2 to −2 were calculated, in a supercell of 50 atoms whose images lie 10.1 Å apart. There, at one mean-value k-point, away from Γ, VASP relaxed 13 defect structures with PBEsol, and then, with r²SCAN+rVV10, the best at each charge that the defect held. A relaxation stops, often at its first step in the second functional, once it is predicted to gain under 4 meV more in the first or 8 meV in the second, and that gain is counted. One that runs out of steps may have up to 50 meV left. The size correction (after Kumagai and Oba) uses a static permittivity of 7.4 to 9.1 by axis.", "The remaining notes are on the crystal's structure and ground state.", "The gap in r²SCAN+rVV10 is typically 20 to 30% too narrow, by our tests.", "With spin–orbit coupling a gap in r²SCAN+rVV10 is usually too narrow, so it needn't be nearer the real one than the gap without."], "caution": "Some of these results are doubtful; see the notes after them.", "values": {"host_band_gap_eV": 3.02, "stable_charges": [2, 0, -1, -2], "further_charges_may_be_stable": true, "transition_levels": [{"charges": "+2/0", "above_valence_band_eV": 0.38, "below_conduction_band_eV": 2.64}, {"charges": "0/-1", "above_valence_band_eV": 1.87, "below_conduction_band_eV": 1.15}, {"charges": "-1/-2", "above_valence_band_eV": 2.12, "below_conduction_band_eV": 0.9}]}, "structure": {"cell": {"a": 7.079, "c": 10.117}, "sites": [["Ga", "8b", 0, 0.2222, 0], ["Te", "4a", 0, 0, 0.5883], ["S", "8b", 0, 0.2579, 0.2248]], "relaxed_in": "r²SCAN+rVV10", "starting_structure": "a calculated one from the Materials Project"}, "ground_state": {"method": "r²SCAN+rVV10", "program": "our DFT code", "energy_above_hull_meV_per_atom": 0, "magnetic_order": "none"}, "notes_on_the_results": {"notes": ["VASP then ran HSE06 on five of the defect's structures and on the perfect cell, with the atoms held. Those are the states that were stable in r²SCAN or might become so, and the hybrid hasn't tested any other charge. The valence-band top is the perfect cell's highest level, moved by r²SCAN's step from its k-point to the true top, and the gap of 3.0 eV is HSE06's by our DFT code. These values leave out spin–orbit coupling, which narrows the ground state's gap by 0.12 eV.", "As the Fermi level rises through the gap, the defect's charge goes from +2 to 0, then −1, then −2. (+2/0) lies 0.38 eV above the valence-band top and 2.64 eV below the conduction-band bottom. It takes more than one electron at once (negative U), and there the charge +1 lies 0.30 eV higher. (0/−1) lies 1.87 eV above the valence-band top and 1.15 eV below the conduction-band bottom. (−1/−2) lies 2.12 eV above the valence-band top and 0.90 eV below the conduction-band bottom.", "Counting from the valence-band top, the study from r²SCAN+rVV10's energies, in the same gap, has (+2/0) at 0.26 eV; (0/−1) at 1.71 eV; (−1/−2) at 2.11 eV.", "At a charge of +2, its 2 nearest Ga (at first 2.56 Å away) move about 0.9 Å outwards. At a charge of 0, its 2 nearest Ga (at first 2.56 Å away) move about 0.4 Å inwards. At a charge of −1, with one unpaired electron and 59% of the atoms' spin on two Ga, its 2 nearest Ga (at first 2.56 Å away) move about 0.4 Å inwards. At a charge of −2, its 2 nearest Ga (at first 2.56 Å away) move about 0.5 Å inwards.", "The study in r²SCAN has these doubts, which the hybrid hasn't tested. With the Fermi level at the valence-band top, S on Te's site and a distant vacancy of S together cost 0.6 eV less, so there this vacancy may turn into such a pair.", "HSE06 often makes so wide a gap too narrow, by a few tenths of an eV or, in the widest, by over 2 eV, so levels may lie further from one edge or both than is given, and one just inside the true gap may be missed."]}, "run_times": {"this_property": ["Our DFT code, r²SCAN single point, 2 runs (10 atoms): 7 s (75 k-points) and 13 s (144 k-points) on 4 vCPUs.", "Our DFT code, r²SCAN single point with band energies, 3 runs (10 atoms, 75 k-points): from 12 s (bands at 4 k-points) to 16 s (bands at 43 k-points) on 4 vCPUs, summing to 42 s.", "Our DFT code, HSE06 single point with band energies (10 atoms, 75 k-points, bands at 2 k-points): 81 s on 16 vCPUs (AMD EPYC).", "Our DFT code, r²SCAN DFPT Γ-point phonons, permittivity and Born charges with their ground state (10 atoms, 75 k-points, further k-points of its own for the field's response): 33 s on 16 vCPUs (AMD EPYC).", "pydefect, finite-size charge corrections, 18 runs: 2 to 5 s each on 4 vCPUs (AMD EPYC), summing to 48 s.", "Its runs, timed or not, include those on the perfect crystal, and the semilocal search for the defect's structures."]}}